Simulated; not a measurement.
{"formula": "HfPt7Si2", "space_group": "I4/mmm", "property": "electric field gradients and quadrupole couplings", "method": {"name": "r²SCAN", "program": "dft", "known_error": "These runs use's own PAW data, which differ from the ground state's."}, "notes": ["The gradients are for atoms at rest. Vzz is the tensor's principal value of largest size. A coupling is the size of eQVzz/h, for the isotope's tabulated quadrupole moment Q (Stone, IAEA, INDC(NDS)-0833, 2021). A site's number counts its element's sites in the structure's order.", "Spin–orbit coupling is left out, which can move the gradients at and beside Hf and Pt. In our tests it moved some heavy elements' by next to nothing, and Bi's in Bi₂Se₃ by over half."], "caution": "Some of these results are doubtful; see the notes after them.", "structure": {"cell": {"a": 3.985, "c": 19.749}, "sites": [["Hf", "2a", 0, 0, 0], ["Pt", "2b", 0, 0, 0.5], ["Pt", "4d", 0, 0.5, 0.25], ["Pt", "8g", 0, 0.5, 0.1032], ["Si", "4e", 0, 0, 0.3242]], "relaxed_in": "r²SCAN", "starting_structure": "a guess, made by putting other elements into another crystal's structure, and relaxing or resizing it with learned potentials"}, "values": {"sites": {"Hf": {"Vzz_1e21_V_per_m2": -2.17, "asymmetry": 0.0, "isotope": "177Hf", "quadrupole_coupling_size_MHz": 177, "highest_NQR_line_MHz": 37.9}, "Pt1": {"Vzz_1e21_V_per_m2": -11.0, "asymmetry": 0.0, "Vzz_axis": "along c"}, "Pt2": {"Vzz_1e21_V_per_m2": 3.25, "asymmetry": 0.0, "Vzz_axis": "along c"}, "Pt3": {"Vzz_1e21_V_per_m2": -5.92, "asymmetry": 0.52, "Vzz_axis": "at right angles to c"}, "Si": {"Vzz_1e21_V_per_m2": 0.36, "asymmetry": 0.0}}}, "ground_state": {"method": "r²SCAN", "program": "dft", "energy_above_hull_meV_per_atom": 5, "magnetic_order": "none"}, "notes_on_the_results": {"notes": ["By Löwdin's projections in the DFT code, Pt1's d orbitals hold 9.01 electrons, and dxy + dx²−y² − (dxz + dyz)/2 − dz² is −0.02, with z along the axis of Vzz; Pt2's d orbitals hold 9.00 electrons, and dxy + dx²−y² − (dxz + dyz)/2 − dz² is −0.01, with z along the axis of Vzz; Pt3's d orbitals hold 8.98 electrons, and dxy + dx²−y² − (dxz + dyz)/2 − dz² is +0.09, with z along the axis of Vzz. These counts move charge from anions to cations, so they compare only between sites with like neighbours, and to about 0.03 electron. A positive imbalance makes Vzz more positive, but uneven p orbitals, which aren't counted, often outweigh it.", "The gradient at Pt1, Pt2 and Pt3 is what is left of large parts that cancel.", "At Hf and Si, a coarser mesh of k-points may change the gradient by up to a quarter, or by 0.04 × 10²¹ V/m² where it is small.", "We haven't compared a gradient at Pt1, Pt2 and Pt3 with measurement, so the known error doesn't cover it."]}, "run_times": {"this_property": ["r²SCAN single point with electric field gradients (10 atoms, 2,700 k-points): 2.9 min on 4 vCPUs (Intel Xeon).", "r²SCAN single point with electric field gradients on a coarser k-mesh as a check (10 atoms, 1,152 k-points): 42 s on 4 vCPUs (Intel Xeon).", "r²SCAN single point (10 atoms, 675 k-points): 24 s on 4 vCPUs (AMD EPYC).", "Together these used 16 vCPU-minutes."]}}